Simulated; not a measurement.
{"formula": "TlAgFe2Cl8", "space_group": "R-3", "property": "altermagnetism and spin splitting", "method": {"name": "r²SCAN+U+rVV10 (U = 2.5 eV on Fe)", "program": "dft", "known_error": "Its classing of a given order agreed with a second analysis for all 137 antiferromagnets in our tests, so it is as sure as the calculated order and structure."}, "notes": ["These values belong to the calculated collinear order, which may well not be the real one, and another order would have others.", "The values leave out spin–orbit coupling.", "The remaining notes are on the crystal's structure and ground state.", "In our tests on five chlorides and bromides, the gap in r²SCAN with a U was up to 1.5 eV too narrow.", "r²SCAN+U+rVV10 can choose the wrong magnetic order, or give one to a crystal that really has none."], "structure": {"cell": {"a": 6.314, "c": 26.577}, "sites": [["Tl", "3a", 0, 0, 0], ["Ag", "3b", 0, 0, 0.5], ["Fe", "6c", 0, 0, 0.2505], ["Cl", "6c", 0, 0, 0.3334], ["Cl", "18f", -0.0106, 0.343, 0.4409]], "relaxed_in": "r²SCAN+U+rVV10 (U = 2.5 eV on Fe)", "starting_structure": "a calculated one from the Alexandria database"}, "values": {"is_altermagnet": false, "largest_spin_moment_within_a_sphere_μB": 3.87}, "ground_state": {"method": "r²SCAN+U+rVV10", "program": "dft", "energy_above_hull_meV_per_atom": 8, "magnetic_order": "antiferromagnetic"}, "notes_on_the_results": {"notes": ["In the calculated order, spins are opposed in 2/3 of the Fe–Fe pairs at 5.71 Å and in 1/3 at 5.76 Å. The real crystal's pattern can be another.", "It isn't an altermagnet, since a translation takes one spin's atoms to the other's, which makes the two spins' bands the same at every k-point. None of the orders that were searched is one."]}}